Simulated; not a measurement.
{"formula": "BaSc2Bi2O", "space_group": "P4/mmm", "property": "relaxed structure and formation energy", "method": {"name": "r²SCAN+rVV10", "program": "our DFT code"}, "notes": ["A learned potential took the relaxation's first steps, and DFT finished it. No distortion of lower symmetry was looked for, except any that an order of spins or orbitals brings, so the crystal may be unstable against one.", "The hull is built from a list of measured and predicted phases of these elements, in the same method. Most of those were relaxed by a learned potential and then loosely by DFT, which in a few left the potential's cell as it was.", "In our tests the cohesive energies of 22 transition metals missed by 0.4 eV per atom on average, and a compound carries its elements' errors in proportion.", "Without spin–orbit coupling, which lowers free atoms of Tl, Pb, Bi and Po, the cohesive energy is too high.", "The states at the Fermi level are averaged over about 0.1 eV.", "Our list of phases has no other structure of this formula, so none was compared."], "structure": {"cell": {"a": 4.385, "c": 8.049}, "sites": [["Ba", "1a", 0, 0, 0], ["Sc", "2e", 0, 0.5, 0.5], ["Bi", "2h", 0.5, 0.5, 0.2387], ["O", "1b", 0, 0, 0.5]], "relaxed_in": "r²SCAN+rVV10", "before_relaxation": {"source": "a calculated one, made by putting other elements into a structure from the Materials Project or the Crystallography Open Database and relaxing it with the learned potential PET-OMat", "space_group": "P4/mmm", "cell": {"a": 4.405, "c": 8.264}, "sites": [["Ba", "1a", 0, 0, 0], ["Sc", "2e", 0, 0.5, 0.5], ["Bi", "2h", 0.5, 0.5, 0.2379], ["O", "1b", 0, 0, 0.5]]}}, "values": {"formation_energy_eV_per_atom": -1.784, "energy_above_hull_meV_per_atom": 24, "cohesive_energy_eV_per_atom": 4.88, "band_gap_eV": 0.0, "states_at_fermi_level_per_eV_per_atom": 0.15, "unenhanced_sommerfeld_coefficient_mJ_per_K2_per_mol_of_atoms": 0.35, "density_g_per_cm3": 7.09, "volume_Å3_per_atom": 25.79, "magnetic_order": "none", "formation_energy_with_spin_orbit_eV_per_atom": -1.773, "band_gap_with_spin_orbit_eV": 0.0, "states_at_fermi_level_with_spin_orbit_per_eV_per_atom": 0.14, "dimensions_of_bonding": 3, "is_polar": false, "nearest_neighbours_Å": {"Sc–O": 2.19, "Sc–Bi": 3.04, "Ba–Bi": 3.65}, "neighbours": {"Ba": "8 Bi at 3.65 Å", "Sc": "2 O at 2.19 Å (180° apart), 4 Bi at 3.04 Å and 4 Sc at 3.10 Å", "Bi": "4 Sc at 3.04 Å and 4 Ba at 3.65 Å", "O": "4 Sc at 2.19 Å [OSc₄ square]"}, "shortest_distances_of_other_pairs_Å": {"Bi–Bi": 3.84}, "lowest_mixture_of_other_formulas": [{"formula": "Ba3ScBi3", "space_group": "P2_1/c", "share_of_atoms": 0.389, "formation_energy_eV_per_atom": -1.113, "structure_is_by_analogy": true}, {"formula": "ScBi", "space_group": "P6_3/mmc", "share_of_atoms": 0.333, "formation_energy_eV_per_atom": -0.864, "structure_is_from": "our own calculations"}, {"formula": "Sc2O3", "space_group": "Ia-3", "share_of_atoms": 0.278, "formation_energy_eV_per_atom": -3.914, "structure_is_from": "the Materials Project"}], "energy_above_that_mixture_meV_per_atom": 24}, "notes_on_the_results": {"notes": ["The values with spin–orbit coupling rest on a further run, with no atom moved. All the others leave it out. In our tests on six compounds, our DFT code and VASP differed by 0.01 eV per atom on average in the coupling's effect on the formation energy. The coupling's change in the states at the Fermi level is only rough, above all near a band's edge, since its tetrahedra aren't corrected for the bands' curvature.", "The formation energy is relative to bcc Ba, hcp Sc (ferromagnetic in r²SCAN+rVV10, unlike the real metal; the moments lower that metal by about 40 meV per Sc atom), rhombohedral Bi and O₂ molecules.", "No lower state came from starting with parallel spins.", "It has no gap, as the valence and conduction bands overlap, by at least 0.51 eV.", "With spin–orbit coupling it has no gap, as the valence and conduction bands overlap by at least 0.13 eV. Without it there is none, as they overlap by at least 0.51 eV. The two overlaps come from different k-points, so a change in them needn't all be the coupling's."], "on_the_method": {"known_error": "On compounds with a large volume per atom in our tests, it missed measured formation enthalpies by 0.06 eV per atom and volumes by 1.7% on average. Its competing phases and elements may have used any of our builds. Put on one zero, their energies agreed within 0.13 meV per atom in nine of ten, but about one magnetic run in fifty ended in another state."}}, "run_times": {"relaxation_and_ground_state": ["Our DFT code, r²SCAN+rVV10 single point, 5 runs (6 atoms): from 7 s (192 k-points, light settings) to 11 s (576 k-points) on 4 vCPUs (AMD EPYC), summing to 45 s.", "Our DFT code, r²SCAN+rVV10 relaxation (6 atoms, 216 k-points, 5 steps): 14 s on 4 vCPUs (AMD EPYC).", "Our DFT code, r²SCAN+rVV10 single point with band energies, 2 runs (6 atoms, 294 k-points): 6 s (bands at 152 k-points) and 10 s (bands at 460 k-points) on 16 vCPUs (AMD EPYC).", "Our DFT code, r²SCAN+rVV10 single point with band energies, 2 runs (6 atoms, 294 k-points): 10 s (bands at 26 k-points) and 11 s (bands at 38 k-points) on 4 vCPUs (AMD EPYC).", "Our DFT code, r²SCAN+rVV10 single point with density of states (6 atoms, 128 k-points, 1,024-point k-mesh for the density of states): 15 s on 4 vCPUs (AMD EPYC).", "Our DFT code, r²SCAN+rVV10+SOC single point with density of states (6 atoms, 128 k-points, 1,024-point k-mesh for the density of states): 31 s on 16 vCPUs (AMD EPYC).", "Our DFT code, r²SCAN+rVV10+SOC single point with band energies (6 atoms, 128 k-points, bands at 14 k-points): 8 s on 16 vCPUs (AMD EPYC).", "Together these used 21 vCPU-minutes."]}}